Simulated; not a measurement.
{"formula": "Ca2Sb2O7", "space_group": "Imma", "property": "point defect", "of": {"defect": "Sb vacancy", "site": ["Sb", "4d", 0.25, 0.25, 0.75]}, "method": {"name": "HSE06 supercell at one k-point, with the atoms held where r²SCAN left them after a search in PBEsol, and corrected for its size", "program": "VASP 6.6.1, with our DFT code for the band gap and the permittivities, and pydefect 0.10.1 for the correction", "known_error": "This sort of defect wasn't checked systematically, but donors' levels deeper than 0.1 eV were 0.3 eV from measured ones on average, and anion vacancies' 0.5 eV; it binds localised holes less deeply than our study in r²SCAN, by up to 2 eV in the widest gaps."}, "notes": ["The remaining notes are on the crystal's structure and ground state.", "The gap in r²SCAN is typically 20 to 30% too narrow, by our tests."], "caution": "Some of these results are doubtful; see the notes after them.", "structure": {"cell": {"a": 7.314, "b": 10.228, "c": 7.479}, "sites": [["Ca", "4a", 0, 0, 0], ["Ca", "4c", 0.25, 0.25, 0.25], ["Sb", "4b", 0, 0, 0.5], ["Sb", "4d", 0.25, 0.25, 0.75], ["O", "4e", 0, 0.25, 0.8472], ["O", "8h", 0, 0.0938, 0.2713], ["O", "16j", 0.2086, 0.1182, 0.5634]], "relaxed_in": "r²SCAN", "starting_structure": "a calculated one from the Materials Project"}, "values": {"stable_charges": null, "transition_levels": null}, "ground_state": {"method": "r²SCAN", "program": "our DFT code", "energy_above_hull_meV_per_atom": 0, "magnetic_order": "none"}, "notes_on_the_results": {"notes": ["Charges from +3 to −5 were calculated, in a supercell of 88 atoms whose images lie 10.5 Å apart. There, at one mean-value k-point, away from Γ, VASP relaxed 75 defect structures with PBEsol, and then, with r²SCAN, the best at each charge that the defect held. A relaxation stops, often at its first step in the second functional, once it is predicted to gain under 4 meV more in the first or 8 meV in the second, and that gain is counted. One that runs out of steps may have up to 50 meV left. The size correction (after Kumagai and Oba) uses a static permittivity of 12 to 21 by axis. Of two sites it is on the one that is lowest at a charge of −5, by 1.01 eV in PBEsol. Its other charges were started only there, and on another site its levels may differ.", "VASP then ran HSE06 on nine of the defect's structures and on the perfect cell, with the atoms held. Those are the states that were stable in r²SCAN or might become so, and the hybrid hasn't tested any other charge. The valence-band top is the perfect cell's highest level, moved by r²SCAN's step from its k-point to the true top, and the gap of 3.8 eV is HSE06's by our DFT code. These values leave out spin–orbit coupling, which hardly changes the ground state's gap.", "Its levels in HSE06 aren't settled, since not every run finished soundly.", "Counting from the valence-band top, the study from r²SCAN's energies, in the same gap, has (+3/+2) at 1.47 eV; (+2/−1) unsettled at 1.79 eV; (−1/−2) at 2.17 eV; (−2/−4) unsettled at 2.43 eV; (−4/−5) at 2.81 eV. That study's energy at a charge of −4 isn't plain r²SCAN's, whose self-interaction tends to spread a carrier. The trapped hole's energy is taken from its orbital, as calculated in the same structure without that carrier. Not all of that study's levels are settled.", "These further numbers aren't settled. By HSE06's own states, at +3, +2, +1, −1, −2, −3, −4 and −5, (+3/−1) lies 1.78 eV above the valence-band top, (−1/−2) lies 1.41 eV below the conduction-band bottom, the metastable (−4/−5) lies 1.32 eV below the conduction-band bottom, (−2/−3) lies 1.25 eV below the conduction-band bottom and (−3/−5) lies 1.20 eV below the conduction-band bottom.", "The remaining notes are on the crystal's structure and ground state.", "Only estimates put some other structures of this formula higher, so one may still be lower. They rest partly on a stored DFT result in our DFT code's r²SCAN+rVV10, shifted by a fit to the scale of our DFT code's r²SCAN, and partly on structures that a learned potential relaxed, and DFT didn't."]}, "run_times": {"this_property": ["Our DFT code, r²SCAN single point (22 atoms, 45 k-points): 6 s on 4 vCPUs (Intel Xeon 6975P-C).", "Our DFT code, HSE06 single point with band energies (22 atoms, 45 k-points, bands at 2 k-points): 1.9 min on 16 vCPUs (AMD EPYC).", "Our DFT code, r²SCAN single point with band energies (22 atoms, 4×4×4 k-mesh, bands at 4 k-points): 14 s on 4 vCPUs (Intel Xeon 6975P-C).", "Our DFT code, r²SCAN DFPT Γ-point phonons, permittivity and Born charges with their ground state (22 atoms, 45 k-points, further k-points of its own for the field's response): 55 s on 16 vCPUs (AMD EPYC).", "pydefect, finite-size charge corrections, 100 runs: 2 to 4 s each on 4 vCPUs, summing to 4.2 min.", "Its runs, timed or not, include those on the perfect crystal, and the semilocal search for the defect's structures."]}}